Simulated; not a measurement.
{"formula": "Rb3Cu2PdCl9", "space_group": "P-3m1", "property": "relaxed structure and formation energy", "method": {"name": "r²SCAN+U (U = 3 eV on Cu)", "program": "dft", "known_error": "On oxides, oxysalts and halides of mono- and divalent Cu in our tests, each left out of the fit of its elements' energies, it missed measured formation enthalpies by 0.02 eV per atom on average. Its competing phases and elements may have used any of our builds. Put on one zero, their energies agreed within 0.13 meV per atom in nine of ten, but about one magnetic run in fifty ended in another state."}, "notes": ["A learned potential took the relaxation's first steps, and DFT finished it. No distortion of lower symmetry was looked for, except any that an order of spins or orbitals brings, so the crystal may be unstable against one.", "The hull is built from a list of measured and predicted phases of these elements, in the same method. Most of those were relaxed by a learned potential and then loosely by DFT, which in a few left the potential's cell as it was.", "The energies of the metals with a U, and of O₂, F₂ and Cl₂, each have a shift that is fitted to measured formation enthalpies.", "The states at the Fermi level are averaged over about 0.1 eV.", "A label such as Rb1 counts that element's sites, in the structure's order.", "The formation energy is relative to bcc Rb, Cu's fitted energy, fcc Pd (ferromagnetic in r²SCAN, unlike the real metal; the moments lower that metal by about 10 meV per Pd atom) and Cl₂'s fitted energy.", "Our list of phases has no other structure of this formula, so none was compared.", "r²SCAN+U can choose the wrong magnetic order, or give one to a crystal that really has none."], "caution": "Some of these results are doubtful; see the notes after them.", "structure": {"cell": {"a": 6.932, "c": 8.454}, "sites": [["Rb", "1a", 0, 0, 0], ["Rb", "2d", "1/3", "2/3", 0.3266], ["Cu", "2d", "1/3", "2/3", 0.8424], ["Pd", "1b", 0, 0, 0.5], ["Cl", "3e", 0.5, 0, 0], ["Cl", "6i", 0.1655, 0.8345, 0.6648]], "relaxed_in": "r²SCAN+U (U = 3 eV on Cu)", "before_relaxation": {"source": "a calculated one from the Alexandria database", "space_group": "P-3m1", "cell": {"a": 6.995, "c": 8.531}, "sites": [["Rb", "1a", 0, 0, 0], ["Rb", "2d", "1/3", "2/3", 0.3288], ["Cu", "2d", "1/3", "2/3", 0.8394], ["Pd", "1b", 0, 0, 0.5], ["Cl", "3e", 0.5, 0, 0], ["Cl", "6i", 0.167, 0.833, 0.6665]]}}, "values": {"formation_energy_eV_per_atom": -1.343, "energy_above_hull_meV_per_atom": 16, "band_gap_eV": 0.0, "states_at_fermi_level_per_eV_per_atom": 0.16, "unenhanced_sommerfeld_coefficient_mJ_per_K2_per_mol_of_atoms": 0.38, "density_g_per_cm3": 3.82, "volume_Å3_per_atom": 23.46, "magnetic_order": "ferrimagnetic", "kind_of_order_is_decided_in_this_method": true, "net_moment_μB_per_formula_unit": 0.02, "dimensions_of_bonding": 3, "is_polar": false, "nearest_neighbours_Å": {"Cu–Cl": 2.4, "Pd–Cl": 2.43, "Rb–Cl": 3.41}, "neighbours": {"Rb1": "12 Cl (6 at 3.46 and 6 at 3.47 Å) [RbCl₁₂ cuboctahedron]", "Rb2": "12 Cl (3 at 3.41, 6 at 3.47 and 3 at 3.50 Å) [RbCl₁₂ cuboctahedron]", "Cu": "6 Cl (3 at 2.40 and 3 at 2.51 Å) [CuCl₆ octahedron]", "Pd": "6 Cl at 2.43 Å [PdCl₆ octahedron]", "Cl1": "2 Cu at 2.40 Å (180° apart) and 4 Rb (2 at 3.41 and 2 at 3.47 Å)", "Cl2": "1 Pd at 2.43 Å, 1 Cu at 2.51 Å (Pd–Cl–Cu 178°) and 4 Rb (1 at 3.46, 2 at 3.47 and 1 at 3.50 Å)"}, "lowest_mixture_of_other_formulas": [{"formula": "Rb2PdCl4", "space_group": "P4/mmm", "share_of_atoms": 0.467, "formation_energy_eV_per_atom": -1.617, "structure_is_from": "the Materials Project"}, {"formula": "RbCuCl3", "space_group": "I4/mcm", "share_of_atoms": 0.333, "formation_energy_eV_per_atom": -1.364, "structure_is_from": "the Materials Project"}, {"formula": "CuCl2", "space_group": "C2/m", "share_of_atoms": 0.2, "formation_energy_eV_per_atom": -0.75, "structure_is_from": "the Materials Project"}], "energy_above_that_mixture_meV_per_atom": 16}, "notes_on_the_results": {"notes": ["Through its 6 Cl, Cu shares corners with 3 Cu (Cu–Cl–Cu 180°) and 3 Pd. Through its 6 Cl, Pd shares corners with 6 Cu. That count leaves out Rb.", "Occupations of the d shells' natural orbitals, out of 1 for each spin, with U = 3 eV on Cu: Cu, majority 1.00 × 3, 0.96 × 2 and minority 1.00 × 3, 0.88 × 2.", "The crystal comes out as a metal with its U, which suits insulators: a U favours moments, and an order of charges or orbitals that would open a gap can be missed."]}, "run_times": {"relaxation_and_ground_state": ["The learned potential PET-MAD, first guess at the structure, which DFT may not use (15 atoms): 11 s on 4 vCPUs (AMD EPYC).", "r²SCAN+U single point, 5 runs (15 atoms): from 18 s (36 k-points, spin-polarised) to 56 s (100 k-points, spin-polarised, light settings) on 4 vCPUs (Intel Xeon), summing to 2.7 min.", "r²SCAN+U single point, 8 runs (spin-polarised): from 13 s (15 atoms, 144 k-points, light settings) to 48 s (30 atoms, 72 k-points, light settings) on 16 vCPUs (Intel Xeon), summing to 4.2 min.", "r²SCAN+U relaxation, 2 runs (15 atoms, 144 k-points, spin-polarised, 5 steps): 24 to 26 s each on 16 vCPUs (Intel Xeon).", "r²SCAN+U single point with band energies, 3 runs (15 atoms, 288 k-points, spin-polarised): from 13 s (bands at 23 k-points) to 32 s (bands at 104 k-points) on 16 vCPUs, summing to 66 s.", "Together these used 1.8 vCPU-hours."]}}